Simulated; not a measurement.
{"material": "amorphous Si₆₀B₄₀ oxide", "family": "silicate glasses and oxynitrides", "design": {"base": "Si", "second": "B", "second_percent": 40, "third": null, "third_percent": 0, "fourth": null, "fourth_percent": 0, "nitrogen": 0}, "nominal_atomic_percent": {"B": 14.29, "O": 64.29, "Si": 21.43}, "method": "One cell of this glass, which learned potentials quenched from the melt and DFT then relaxed. One cell's values scatter about the glass's. Springs kept the hot anions from pairing. So fast a quench leaves more disorder than a real glass has, and the composition may really crystallise or unmix. VASP then calculated the cells in r²SCAN+rVV10 at one k-point, without spin. A cell counts as relaxed if no force is over 0.15 eV/Å. A learned potential proposes how the ions follow a strain or a field, and directions in which it slides are pinned. That can leave one cell's modulus a fifth too high. The moduli are Voigt's averages, an upper bound. Neighbours are counted within 1.32 times the cation's usual distance to its three nearest anions, and their means are over the cations. The mean bond length averages each kind of bond's median. The formation energy is from the elements' crystals and molecules, whose runs had their own cutoff and k-meshes, with no correction. The electrons' responses are plain r²SCAN's. The spectrum is of independent electrons on a finer mesh, with the empty bands raised by HSE06's shift. Tauc's line is fitted where α is 30,000 to 200,000 per cm, and no gap is given where it ends well below the cells' lowest transitions. The index is at 633 nm, from ε∞ in a finite field, with that spectrum's dispersion.", "check_against_measurements": {"summary": "Against measurements on dense films and bulk glasses of oxides and oxynitrides, this method's mean error, and its root-mean-square error in a change, were: density 1% low and 5% (45 cases); Young's modulus 18% low and 21% (29 cases); index 1% high and 3% (34 cases); dielectric constant κ 3% low and 37% (76 cases); Tauc gap 13% low and 23% (31 cases, and 1 with no value). Over amorphous materials of all sorts, they were 1% high and 2% for 50 bond lengths, and 1% high and 13% for 53 coordination numbers. No formation energy or thermal conductivity was compared.", "properties": {"density": {"bar": "met", "least_change_taken_as_resolved": "12%"}, "Young's modulus": {"bar": "missed, with an error in a change of 21% (23% among films), against a bar of 11% and 64% for predicting no change", "least_change_taken_as_resolved": "26%"}, "refractive index": {"bar": "missed, with an error in a change of 4.1% among films, against a bar of 3.5% and 19% for predicting no change", "least_change_taken_as_resolved": "7%"}, "dielectric constant κ": {"bar": "missed, with an error in a change of 37% (45% among films), against a bar of 15% and 90% for predicting no change", "least_change_taken_as_resolved": "57%"}, "Tauc gap": {"bar": "missed, with an error in a change of 23%, against a bar of 9% and 39% for predicting no change", "least_change_taken_as_resolved": "26%"}, "mean bond length": {"bar": "missed, with an error in a change of 2.7% among films, against a bar of 2% and 22% for predicting no change", "least_change_taken_as_resolved": "4%"}, "mean coordination number": {"bar": "missed, with an error in a change of 13% (15% among films), against a bar of 10% and 69% for predicting no change", "least_change_taken_as_resolved": "17%"}}}, "atoms_in_the_cell": {"B": 14, "O": 63, "Si": 21}, "density_g_per_cm3": 2.07, "youngs_modulus_gpa": 45.393, "mean_coordination": 3.6, "mean_bond_length_angstrom": 1.536, "formation_energy_ev_per_atom": -2.789, "static_dielectric_constant": 3.545, "refractive_index": 1.457, "tauc_gap_ev": 8.355, "bulk_modulus_gpa": 28.172, "shear_modulus_gpa": 18.43, "electronic_dielectric_constant": 2.101, "hse06_gap_between_levels_at_gamma_ev": 7.491, "failures": [], "structure_from_the_learned_potential": {"cubic_cell_side_angstrom": 11.216, "positions_angstrom": {"B": [[8.862, 5.612, 10.081], [4.702, 10.263, 8.611], [0.49, 8.469, 10.72], [3.273, 0.219, 6.86], [8.978, 7.389, 2.334], [5.719, 0.906, 9.332], [10.948, 5.692, 6.995], [3.968, 8.147, 9.383], [2.62, 9.843, 5.092], [7.038, 0.885, 5.404], [10.553, 10.202, 9.493], [8.728, 3.623, 8.501], [0.11, 1.402, 5.883], [0.914, 8.183, 4.456]], "O": [[7.487, 3.827, 7.965], [10.818, 3.5, 1.563], [4.075, 0.074, 7.941], [0.908, 10.744, 2.559], [11.03, 8.55, 5.201], [8.343, 5.347, 0.091], [3.06, 10.6, 4.045], [8.281, 3.138, 1.745], [6.699, 1.348, 8.497], [0.982, 4.221, 3.712], [3.143, 0.616, 1.743], [7.143, 2.072, 6.001], [10.028, 1.225, 2.524], [6.418, 4.986, 1.781], [5.317, 8.246, 1.367], [3.673, 8.817, 10.553], [2.689, 10.317, 6.352], [7.805, 7.775, 1.77], [5.079, 3.041, 7.294], [3.964, 5.079, 3.096], [10.716, 5.263, 5.709], [2.167, 3.12, 1.585], [4.884, 1.795, 9.965], [0.785, 7.478, 3.3], [2.981, 9.161, 1.835], [3.361, 3.972, 5.606], [6.71, 3.379, 10.909], [3.049, 1.482, 6.393], [9.387, 2.472, 8.175], [5.601, 10.749, 9.514], [10.016, 6.96, 1.577], [1.91, 4.98, 10.065], [3.399, 6.609, 0.586], [4.444, 8.933, 8.376], [5.986, 6.849, 3.511], [1.085, 5.602, 1.507], [0.069, 0.918, 7.157], [4.39, 4.481, 10.465], [9.119, 7.448, 3.702], [0.532, 2.698, 9.233], [0.169, 9.781, 10.506], [11.214, 0.555, 4.814], [9.301, 4.567, 9.294], [10.353, 0.334, 9.411], [6.279, 10.974, 5.802], [0.339, 7.536, 9.726], [0.517, 4.981, 7.841], [2.685, 3.517, 8.089], [0.256, 2.755, 5.769], [4.682, 2.663, 1.152], [9.026, 6.904, 9.672], [6.487, 9.398, 3.482], [3.78, 2.424, 3.568], [5.772, 4.193, 4.314], [9.825, 9.968, 3.382], [9.935, 9.256, 8.687], [10.375, 6.876, 7.392], [3.767, 6.793, 9.253], [0.927, 8.101, 0.729], [8.356, 9.263, 5.397], [7.788, 0.479, 4.31], [2.142, 8.576, 4.865], [9.708, 3.486, 3.949]], "Si": [[7.481, 4.208, 0.842], [4.14, 3.865, 4.21], [0.41, 7.022, 1.807], [10.793, 0.055, 3.321], [2.52, 10.553, 2.511], [10.203, 7.636, 8.811], [5.117, 3.102, 10.883], [3.535, 2.967, 6.869], [6.599, 2.575, 7.441], [7.212, 10.174, 4.682], [5.612, 5.331, 3.127], [9.674, 2.801, 2.465], [10.731, 1.63, 8.522], [9.602, 8.778, 4.479], [6.402, 8.08, 2.534], [11.016, 3.956, 4.795], [3.794, 8.19, 0.826], [1.002, 4.109, 2.082], [3.334, 5.711, 10.422], [3.417, 2.182, 2.006], [1.37, 4.048, 8.839]]}}, "structure_relaxed_by_dft": {"cubic_cell_side_angstrom": 11.195, "positions_angstrom": {"B": [[8.857, 5.598, 10.089], [4.708, 10.24, 8.598], [0.496, 8.466, 10.709], [3.27, 0.219, 6.853], [8.967, 7.375, 2.314], [5.713, 0.906, 9.316], [10.932, 5.691, 6.982], [3.945, 8.128, 9.357], [2.633, 9.822, 5.081], [7.037, 0.897, 5.381], [10.503, 10.194, 9.498], [8.714, 3.627, 8.478], [0.128, 1.389, 5.88], [0.927, 8.14, 4.446]], "O": [[7.469, 3.836, 7.944], [10.779, 3.483, 1.558], [4.094, 0.081, 7.921], [0.92, 10.73, 2.561], [11.018, 8.497, 5.196], [8.348, 5.322, 0.125], [3.074, 10.59, 4.04], [8.24, 3.124, 1.774], [6.688, 1.356, 8.474], [0.99, 4.197, 3.689], [3.154, 0.611, 1.725], [7.133, 2.085, 5.977], [10.003, 1.212, 2.532], [6.385, 4.98, 1.776], [5.312, 8.239, 1.337], [3.635, 8.801, 10.526], [2.695, 10.289, 6.345], [7.791, 7.759, 1.751], [5.061, 3.037, 7.264], [3.93, 5.088, 3.086], [10.723, 5.262, 5.69], [2.152, 3.097, 1.555], [4.87, 1.792, 9.943], [0.799, 7.419, 3.298], [2.984, 9.141, 1.844], [3.322, 3.977, 5.597], [6.703, 3.373, 10.885], [3.023, 1.482, 6.393], [9.372, 2.478, 8.133], [5.601, 10.724, 9.508], [10.014, 6.968, 1.556], [1.893, 4.968, 10.064], [3.4, 6.592, 0.589], [4.442, 8.912, 8.358], [5.96, 6.851, 3.497], [1.079, 5.576, 1.475], [0.087, 0.913, 7.159], [4.381, 4.471, 10.429], [9.096, 7.419, 3.688], [0.521, 2.692, 9.234], [0.141, 9.775, 10.517], [0.008, 0.54, 4.814], [9.278, 4.557, 9.288], [10.306, 0.347, 9.407], [6.266, 10.962, 5.773], [0.35, 7.539, 9.705], [0.503, 4.967, 7.835], [2.673, 3.513, 8.088], [0.279, 2.744, 5.757], [4.681, 2.673, 1.152], [9.022, 6.893, 9.682], [6.489, 9.393, 3.455], [3.746, 2.431, 3.558], [5.736, 4.192, 4.308], [9.822, 9.927, 3.38], [9.894, 9.247, 8.683], [10.351, 6.87, 7.385], [3.745, 6.774, 9.228], [0.958, 8.087, 0.73], [8.346, 9.242, 5.392], [7.802, 0.479, 4.295], [2.152, 8.56, 4.837], [9.695, 3.476, 3.955]], "Si": [[7.458, 4.194, 0.855], [4.102, 3.872, 4.202], [0.427, 7.002, 1.795], [10.778, 0.044, 3.323], [2.53, 10.538, 2.507], [10.18, 7.63, 8.805], [5.11, 3.098, 10.855], [3.512, 2.97, 6.858], [6.584, 2.583, 7.418], [7.209, 10.157, 4.667], [5.582, 5.332, 3.121], [9.642, 2.785, 2.473], [10.702, 1.628, 8.512], [9.59, 8.738, 4.477], [6.388, 8.073, 2.51], [11.013, 3.946, 4.788], [3.781, 8.179, 0.819], [0.993, 4.09, 2.058], [3.321, 5.697, 10.403], [3.413, 2.177, 1.99], [1.354, 4.041, 8.835]]}}, "run_times": ["melt and quench on the learned potential PET-MAD-S 1.6 (with VASP's single points, to correct its pressure), 4 runs (98 atoms): 6,847 to 7,522 s each on 4 vCPUs (AMD EPYC).", "r²SCAN+rVV10 relaxation in VASP, 6 runs (98 atoms): 209 to 613 s each on 16 vCPUs (AMD EPYC, Intel Xeon).", "r²SCAN response to a field in VASP, 4 runs (98 atoms): 693 to 1,427 s each on 16 vCPUs (AMD EPYC, Intel Xeon).", "r²SCAN response to a field in VASP (again, by damped steps, as the Born charges had missed their sum rule), 3 runs (98 atoms): 842 to 2,381 s each on 16 vCPUs (AMD EPYC, Intel Xeon).", "r²SCAN+rVV10 force constants in VASP, 4 runs (98 atoms): 321 to 613 s each on 16 vCPUs (AMD EPYC, Intel Xeon).", "r²SCAN+rVV10 elastic constants in VASP, 5 runs (98 atoms): 634 to 818 s each on 16 vCPUs (AMD EPYC, Intel Xeon).", "HSE06 levels in VASP, 4 runs (98 atoms): 84 to 139 s each on 16 vCPUs (AMD EPYC, Intel Xeon).", "r²SCAN optical spectrum in VASP, 4 runs (98 atoms): 345 to 587 s each on 16 vCPUs (AMD EPYC, Intel Xeon).", "melt and quench on the learned potential PET-MAD-S 1.6, 2 runs (98 atoms): 8,345 to 8,552 s each on 4 vCPUs (AMD EPYC).", "r²SCAN+rVV10 elastic constants in VASP, with no result: 1,055 s on 16 vCPUs (AMD EPYC)."]}